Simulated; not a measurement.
{"formula": "SrPdGa2", "space_group": "R-3m", "property": "optical response and colour of a metal", "method": {"name": "r²SCAN", "program": "dft", "known_error": "In our tests on 21 metals, its reflectance near 633 nm missed the measured one by 4 percentage points in the median, but by 19 to 28 in copper, TiN and AuAl₂, and in an earlier test by 38 in VN."}, "notes": ["The spectrum is that of independent particles, without local fields or spin–orbit coupling. The free electrons' damping isn't calculated, but taken as 0.1 eV. The transitions between bands are smeared by 0.1 eV, and their lifetimes, which would smooth peaks and dips, are left out.", "These are the figures of the magnetic order that is given, and can change much with that order. The plasma energy and colour can be far off if the moments are false.", "The lowest plasmon is taken as the first energy at which ε₁ rises through zero with an ε₂ under 2, or under 5 if that zero is sharp. The strongest peak of energy loss can lie far higher. Over 8 eV ε₁ often grazes zero, so the plasmon can be many eV wide, and another zero could have counted. Its energy hasn't been tested against measurement."], "caution": "The crystal's structure or ground state is in some doubt; see the notes after the results.", "values": {"unscreened_plasma_energy_of_free_electrons_eV": 5.23, "least_unscreened_plasma_energy_over_polarisations_eV": 2.69, "polarisation_of_plasmon_and_onset": "across c", "lowest_plasmon_eV": 12.32, "interband_onset_eV": null, "reflectance_percent": {"450 nm": 33, "550 nm": 48, "633 nm": 55, "650 nm": 57}, "permittivity_at_633_nm": {"ε1": -5.0, "ε2": 5.2}, "dip_in_reflectance": {"wavelength_nm": 420, "reflectance_percent": 28}, "interband_ε2": {"0.5 eV": 51, "0.75 eV": 32, "1 eV": 21, "1.25 eV": 11, "1.5 eV": 7.9, "2 eV": 4.7, "3 eV": 5.8, "5 eV": 5.3}, "plasmonic_quality_−ε1/ε2_at_633_nm": 0.95, "colour_CIELAB": {"L*": 75, "a*": 1, "b*": 17, "C*": 17}, "sunlight_absorbed_by_an_opaque_piece_percent": 41, "daylight_through_a_10_nm_film_percent": 52, "width_of_hyperbolic_range_eV": 0.25, "absorption_of_a_small_sphere_in_water_um2_per_um3": {"400 to 700 nm": 29, "700 to 1350 nm": 7.2}, "mean_interband_ε2_from_800_to_2500_nm": 22}, "structure": {"cell": {"a": 4.315, "c": 16.819}, "sites": [["Sr", "3a", 0, 0, 0], ["Pd", "3b", 0, 0, 0.5], ["Ga", "6c", 0, 0, 0.2033]], "relaxed_in": "r²SCAN", "starting_structure": "a calculated one from the Alexandria database"}, "ground_state": {"method": "r²SCAN", "program": "dft", "energy_above_hull_meV_per_atom": 83, "magnetic_order": "ferromagnetic"}, "notes_on_the_results": {"notes": ["A reflectance is a flat surface's at normal incidence, and the colour is that of its mirror reflection in daylight. They and ε are means over polarisations. The film is free-standing, and the sunlight is AM1.5G. The sphere is far smaller than the wavelength, and a value for a range is a mean over photon energy. The dip is the lowest clear local minimum from 390 to 750 nm, and its place is only rough.", "The crystal is so anisotropic that the film is calculated from the whole tensor of ε, and not from its mean. The film's value is the daylight that passes through flat grains which are much wider than the wavelength, averaged over all their orientations, for unpolarised light that falls face on. A single crystal 10 nm thick would pass 46 to 58%, depending on its orientation. A film whose grains are far smaller than its thickness would pass 53%, by Bruggeman's effective medium. We haven't tested either model of the grains against a measured film, and grains of a size between them can give a value outside both.", "The free electrons' plasma energy is 5.23 eV (6.1 across c and 2.7 along c). The plasmon is given for light polarised across c, where the crystal conducts best. That polarisation's ε₁ first rises through zero at 2.86 eV, but with an ε₂ of 5.0 that is too damped to count as a plasmon. With such a loss a zero counts only if its width is under a fifth of its energy, and this one's width is 1.05 eV. The lowest zero that is sharp, or has little loss, is the plasmon at 12.32 eV.", "Up to 8 eV, the mean ε₂ of the transitions between bands has a local peak of 8.4 at 4.1 eV. For light polarised across c, the ε₂ of the transitions between bands is already over 1 at 0.3 eV, the lowest energy that is looked at, so no onset is given. A clear window, in which it stays under 1 just above the plasmon, is looked for only where the plasmon lies under 5 eV.", "At 633 nm, by axis, ε is −9.3 + 5.9i across c and 3.6 + 3.9i along c. Depending on the polarisation, it reflects 73% across c and 20% along c, a contrast of 53 points.", "Between 0.5 and 5 eV, a small sphere of it in water absorbs with its most prominent peak at 2.58 eV, where its cross-section for each volume is 39 μm² per μm³ and ε is −2.3 + 5.0i for the polarisation that absorbs most. By 5 eV that cross-section has risen further, to 85. The sphere's plasmon needs ε₁ near −3.5 and a small ε₂.", "From 1.99 eV to 2.24 eV the crystal is hyperbolic: ε₁ is negative for one polarisation and positive for another, and in both larger in size than ε₂. The loss matters least at 2.10 eV, where ε is −7.1 + 5.4i across c and 4.8 + 3.7i along c. Its lower end is set by the positive ε₁, and just beyond it ε is 3.8 + 3.9i along c. Its upper end is set by the negative ε₁, and just beyond it ε is −5.1 + 5.2i across c.", "The remaining notes are on the crystal's structure and ground state.", "Another structure of this formula, one built by analogy with a form of SrPdIn₂, in space group Cmcm, lies 42 meV per atom below the crystal.", "DFT often gives a metal weak moments that the real one lacks, so this one's may not be real."]}, "run_times": {"this_property": ["r²SCAN single point with independent-particle optics (4 atoms, 2,560 k-points, 65 bands, k·p interpolation between the k-points, spin-polarised): 40 s on 16 vCPUs (Intel Xeon)."]}}